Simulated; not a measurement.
{"formula": "CsK3U2Te6", "space_group": "C2/m", "property": "relaxed structure and formation energy", "method": {"name": "r²SCAN+rVV10", "program": "dft", "known_error": "On compounds of Pa to Cm in our tests, with or without rVV10, it missed over 50 measured formation enthalpies by 0.07 to 0.08 eV per atom and 147 volumes by 2.2% on average. Its competing phases and elements may have used any of our builds. Put on one zero, their energies agreed within 0.13 meV per atom in nine of ten, but about one magnetic run in fifty ended in another state."}, "notes": ["A learned potential took the relaxation's first steps, and DFT finished it. No distortion of lower symmetry was looked for, except any that an order of spins or orbitals brings, so the crystal may be unstable against one.", "The values with spin–orbit coupling rest on a further run, with no atom moved and the spins started along c. All the others leave it out. With Pa to Cm we haven't tested the coupling's effect on the formation energy against measurement, and it can differ much between functionals and between programs.", "The hull is built from a list of measured and predicted phases of these elements, in the same method. Most of those were relaxed by a learned potential and then loosely by DFT, which in a few left the potential's cell as it was.", "In our tests the cohesive energies of Th to Cm missed by up to 1 eV per atom.", "A label such as K1 counts that element's sites, in the structure's order.", "The formation energy is relative to bcc Cs, bcc K, α-U and trigonal Te.", "Our list of phases has no other structure of this formula, so none was compared.", "A partly filled 5f shell has several states in r²SCAN, and a calculation can end in one that is up to 0.1 eV per atom above the lowest, with another gap and another ranking of the magnetic orders. In our tests, r²SCAN's volumes for metals with moments on uranium ran from 4% too small to 7% too large.", "The moments on uranium are the spins alone, without the orbital moment, which opposes the spin and is usually as large or larger. The real moments on uranium, and their order, may be quite different, and in many such metals they vanish.", "Uranium has no stable isotope, so this crystal is radioactive.", "Its two gaps alone don't show whether spin–orbit coupling has inverted the bands.", "r²SCAN+rVV10 can give a metal moments that are too large, or that the real one lacks, and can choose the wrong order."], "caution": "Some of these results are doubtful; see the notes after them.", "values": {"formation_energy_eV_per_atom": -1.222, "energy_above_hull_meV_per_atom": 9, "cohesive_energy_eV_per_atom": 3.77, "band_gap_eV": 0.0, "states_at_fermi_level_per_eV_per_atom": 0.18, "unenhanced_sommerfeld_coefficient_mJ_per_K2_per_mol_of_atoms": 0.42, "density_g_per_cm3": 5.27, "volume_Å3_per_atom": 39.16, "magnetic_order": "ferromagnetic", "kind_of_order_is_decided_in_this_method": false, "net_moment_μB_per_formula_unit": 4.0, "formation_energy_with_spin_orbit_eV_per_atom": -1.222, "band_gap_with_spin_orbit_eV": 0.08, "dimensions_of_bonding": 3, "is_polar": false, "nearest_neighbours_Å": {"U–Te": 3.07, "K–Te": 3.34, "Cs–Te": 3.59}, "neighbours": {"Cs": "6 Te (2 at 3.59 and 4 at 3.74 Å) [CsTe₆ octahedron, angles 76 to 104°]", "K1": "6 Te (2 at 3.34 and 4 at 3.48 Å) [KTe₆ octahedron, angles 82 to 98°]", "K2": "6 Te (2 at 3.45, 2 at 3.60 and 2 at 3.82 Å) [KTe₆ octahedron, uneven bonds, angles 74 to 105°]", "U": "6 Te (2 at 3.07, 2 at 3.10 and 2 at 3.11 Å) [UTe₆ octahedron, angles 82 to 96°]", "Te1": "2 U at 3.10 Å, 3 K (1 at 3.34 and 2 at 3.60 Å) and 1 Cs at 3.59 Å", "Te2": "2 U at 3.07 and 3.11 Å (97° apart), 3 K (1 at 3.45, 1 at 3.48 and 1 at 3.82 Å) and 1 Cs at 3.74 Å"}, "lowest_mixture_of_other_formulas": [{"formula": "K2UTe3", "space_group": "C2/m", "share_of_atoms": 0.75, "formation_energy_eV_per_atom": -1.228, "structure_is_from": "the Materials Project"}, {"formula": "Cs2UTe3", "space_group": "P2_1/c", "share_of_atoms": 0.25, "formation_energy_eV_per_atom": -1.241, "structure_is_by_analogy": true}], "energy_above_that_mixture_meV_per_atom": 9}, "structure": {"cell": {"a": 7.981, "b": 14.05, "c": 8.882, "beta": 109.34}, "sites": [["Cs", "2a", 0, 0, 0], ["K", "2d", 0, 0.5, 0.5], ["K", "4g", 0, 0.3439, 0], ["U", "4h", 0, 0.1663, 0.5], ["Te", "4i", 0.2146, 0, 0.7032], ["Te", "8j", 0.2417, 0.1872, 0.2903]], "relaxed_in": "r²SCAN+rVV10", "before_relaxation": {"source": "a calculated one, made by putting other elements into a structure from the Materials Project or the Crystallography Open Database and relaxing it with the learned potential PET-OMat", "space_group": "C2/m", "cell": {"a": 8.126, "b": 14.136, "c": 8.986, "beta": 109.53}, "sites": [["Cs", "2a", 0, 0, 0], ["K", "2d", 0, 0.5, 0.5], ["K", "4g", 0, 0.3433, 0], ["U", "4h", 0, 0.1667, 0.5], ["Te", "4i", 0.2089, 0, 0.7], ["Te", "8j", 0.2392, 0.1885, 0.295]]}}, "notes_on_the_results": {"notes": ["The states at the Fermi level are averaged over about 0.1 eV. Its bands overlap so little that this average may be what gives it most of them, so they and the Sommerfeld coefficient are only rough.", "Through its 6 Te, U shares edges with 3 U. That count leaves out Cs and K.", "The magnetic order is undecided, since an order that lay near or below parallel spins in rougher runs has no final run on this structure.", "The gap depends on the magnetic order: on the k-points of the final runs in r²SCAN+rVV10, an order with opposed spins at +13.5 meV per U has a gap of about 0.4 eV, where the given order has none.", "Any gap is under 0.05 eV, as the valence and conduction bands touch or nearly do. DFT can miss strong correlation in the 5f bands of uranium, so the real states at the Fermi level may be quite different.", "Spin–orbit coupling's changes are from two runs, with it and without it. The run without it is a repeat by direct minimisation, since a first one ended in another state. The run without it has the ground state's energy to within 3 meV per atom, and no repeat with it ended clearly lower, though a few starts can't rule out a lower state. The first runs, with the coupling and without it, were on the DFT code, and the repeats on 0.2.0.", "Its bands, in r²SCAN+rVV10, touch or overlap only slightly, and that functional can close a real gap."]}, "run_times": {"relaxation_and_ground_state": ["The learned potential PET-OMat, first guess at the structure, which DFT may not use (12 atoms): 8 s on 4 vCPUs (AMD EPYC).", "r²SCAN+rVV10 single point (12 atoms, 3×3×3 k-mesh, spin-polarised): 57 s on 4 vCPUs (AMD EPYC).", "r²SCAN+rVV10 single point, 13 runs: from 6 s (12 atoms, 80 k-points, light settings) to 75 s (24 atoms, 40 k-points, spin-polarised, light settings) on 16 vCPUs, summing to 8.3 min.", "r²SCAN+rVV10 relaxation, 8 runs (spin-polarised): from 2.1 min (24 atoms, 48 k-points, 2 steps) to 58 min (24 atoms, 120 k-points, 2 steps) on 16 vCPUs, summing to 1.9 h.", "r²SCAN+rVV10 single point, 5 runs (spin-polarised): from 23 s (24 atoms, 40 k-points, light settings) to 69 s (12 atoms, 128 k-points) on 16 vCPUs (AMD EPYC), summing to 3.0 min.", "r²SCAN+rVV10 single point with band energies, 4 runs (12 atoms, 210 k-points, spin-polarised): from 1.7 min (bands at 70 k-points) to 2.0 min (bands at 34 k-points) on 16 vCPUs, summing to 7.3 min.", "r²SCAN+rVV10 single point with density of states, 4 runs (12 atoms, 48 k-points, 384-point k-mesh for the density of states, spin-polarised): 72 s to 14 min each on 16 vCPUs, summing to 18 min.", "r²SCAN+rVV10+SOC single point with density of states, 3 runs (12 atoms, 48 k-points, 384-point k-mesh for the density of states): 16 to 49 min each on 16 vCPUs, summing to 95 min.", "r²SCAN+rVV10+SOC single point with band energies, 2 runs (12 atoms, 48 k-points): 67 s (bands at 17 k-points) and 77 s (with a search for the band edges over many further k-points) on 16 vCPUs (AMD EPYC).", "Together these used 67 vCPU-hours."]}}